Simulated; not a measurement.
{"property": "core-level binding energies and their shifts (XPS)", "surface": "Ru(0001), with a quarter layer of O in hcp hollows (2×2)", "species": "GeCl4 (germanium tetrachloride), after a reaction on the surface. It is split into Cl2Ge (bonded to the surface's O and Ru) and 2 × Cl (bonded to the surface's Ru). Within the adsorbate 2 Ge–Cl bonds opened. Within the slab 1 Ru–O bond opened.", "structure_from": "r²SCAN+rVV10 in our DFT code relaxed it, after a search with a learned potential. That search was for the whole adsorbate and met this product on the way, so other products may lie lower, and the barrier to it wasn't calculated. In that functional it lies at -3.42 eV from the clean slab and the free adsorbate.", "series": ["Core levels of the products of the adsorption of the compounds MCl4 on Ru(0001), with a quarter layer of O in hcp hollows (2×2), changing the central atom M", "Core levels of the products of the adsorption of GeCl4 on the metals, nitrides and oxides that meet in selective deposition, changing the surface", "Core levels of the products of the adsorption of GeCl4 on Ru(0001), changing how the surface is ended"], "slab": "The slab was cut from the bulk crystal, with 4 atomic layers. The lowest 2 are held at the bulk's places. Here its cell has 64 Ru, 4 O, Ge and 4 Cl in all, on 1.01 nm², which makes 0.99 of the added species per nm².", "definition": "A binding energy is the energy that takes one electron out of that atom's core shell, with the other electrons relaxed and the nuclei held, as in the main line of an X-ray photoelectron spectrum (XPS). It counts from the Fermi level. For a shift from a gas, the clean face's work function is added. A shift is this line less the other, so that a positive one is a higher binding energy. Its initial-state part is the change in the depth of the shell's Kohn–Sham level without a hole, and its final-state part is the rest, which is negative where the hole is better screened. Satellites, multiplets and vibrations are left out.", "method": "Plane-wave PAW DFT in VASP 6.6.1, in r²SCAN, RPBE and PBEsol, all on that one structure, with a cutoff of 450 eV, real-space projectors, Gaussian smearing of 0.15 eV, a shifted 3×3 mesh, and the Coulomb kernel cut off across the vacuum. The PAW files are Ru, O, Ge_d and Cl_GW. Each energy is the difference of two self-consistent total energies, with and without the hole (ΔSCF). The hole is spherical and has no spin, and the rest of the core is frozen. The runs have no spin. The electron goes to the Fermi level. Our own classical correction, for a charge and its mirror image with the calculated dipole, takes out the repulsion of the hole's periodic images. Ge's 3d shell is in the valence, so a hole in its 3p shell stands in for one in 3d. Charges are Bader's, from critic2, and count the hole's own. They're only a rough guide to a shift, since a hole makes its atom's basin swell, and the border between two atoms of one element moves easily. So a species' gain of Bader electrons overstates what the hole draws from the slab, most of all where its atom is bonded to the surface. A bond here is a distance within about 0.4 Å of the sum of two covalent radii.", "scale": "The calculation gives only differences, so each functional is made to match one measured line of each element, which no shift depends on: Ge 3d5/2 at 36.85 eV in GeH4 gas (our estimate from the unresolved doublet's 36.9 eV in Perry and Jolly, 1973, on a later calibration); Cl 2p3/2 at 207.39 eV in HCl gas (as given by Beach, 1985); Ru 3d5/2 at 280 eV from the Fermi level in ruthenium (as given by the X-Ray Data Booklet); O 1s at 539.9 eV in H2O gas (as given by Ozaki et al., 2016).", "known_errors": "Our lab check was on faces of metals, clean and with atoms or small molecules. r²SCAN missed 19 measured shifts of the substrate's own top atoms by 0.07 eV on average, or 20% of their mean size (RPBE by 0.06 eV and PBEsol by 0.06 eV), and by 0.1 at most, and had the right sign in 15 of the 15 of 0.2 eV or more. It missed 34 binding energies by 0.20 eV on average, or 0.05% (RPBE by 0.26 eV and PBEsol by 0.27 eV), and by 0.7 at most. In a change of those from one species or surface to another it missed by 0.29 eV, or 23% of the changes' mean size. That met our own marks. It had no case like this one, with such a species on this sort of substrate, so these values' errors may be larger. On the molecules by which we chose the PAW files, r²SCAN's shifts differed on average from those of all-electron PySCF, whose whole core relaxes, by 0.04 eV for Ge (1%; 5 molecules; 0.10 eV in the final-state part alone), 0.09 eV for Cl (3%; 7 molecules; 0.03 eV in the final-state part alone), 0.34 eV for Ru (5%; 3 molecules; 0.07 eV in the final-state part alone) and 0.03 eV for O (2%; 8 molecules; 0.05 eV in the final-state part alone). In tests on Al, Cu or Ru, a line moved by 0.02 eV on average and 0.07 at most with the holes twice as far apart, at the same coverage (6 holes, in PBEsol); by 0.01 eV on average and 0.02 at most with a finer k-mesh (6 holes, in PBEsol); by 0.04 eV on average and 0.14 at most with a cutoff of 600 eV and exact projectors (6 holes, in r²SCAN). At the top of a tall species the holes' distance moved one by 0.11 eV. No thicker slab of a metal was tested. No shift of a surface species from a free molecule was checked against measurements, and such a one also has the error of the face's vacuum level. The lines are for this coverage, and include the field of the species in the other cells. In three PBEsol tests outside metals, a quarter of the coverage moved a line by 0.14 to 0.37 eV, or 14 to 27% of the species' change to the vacuum level. A line also depends on its structure: bonds 0.02 Å shorter moved one molecule's Hf 4f by 0.22 eV.", "substrate": {"about": "Its own lines are of a hole in a supercell of 96 atoms of the bulk crystal, at the slab's calculated lattice. The scales' crystals have lattices of their own, so even a pure metal's line can differ a little from the one that sets its scale.", "binding_energy_eV": {"Ru 3d5/2": {"r²SCAN": 279.99, "RPBE": 280.0, "PBEsol": 279.99}}, "clean_face's_work_function_eV": {"r²SCAN": 5.21, "RPBE": 5.02, "PBEsol": 5.3}, "work_function_with_the_species_in_r²SCAN_eV": 5.56}, "lines": [{"line": "Ge 3d5/2", "atom": "Ge1", "which_is": "Ge in Cl2Ge, bonded to 2 Cl, and to O and Ru of the surface", "atoms_like_it_with_itself": 1, "bond_lengths_ang": {"Cl": [2.14, 2.42], "surface O": [1.84], "surface Ru": [2.39]}, "height_over_the_clean_face's_outermost_heavy_atom_ang": 1.0, "binding_energy_eV": {"r²SCAN": 30.07, "RPBE": 30.11, "PBEsol": 30.07}, "shifts": [{"from": "free GeCl4's Ge bonded to 4 Cl", "eV": {"r²SCAN": -4.14, "RPBE": -4.09, "PBEsol": -3.88}, "initial-state_part_in_r²SCAN_eV": -1.46, "final-state_part_in_r²SCAN_eV": -2.68}], "in_r²SCAN": {"bader_charge_without_and_with_the_hole_e": [1.34, 1.32], "species'_gain_of_bader_electrons_with_the_hole": 0.91, "correction_for_the_hole's_images_already_included_eV": -0.01}}, {"line": "Cl 2p3/2", "atom": "Cl2", "which_is": "Cl, bonded to 3 Ru of the surface", "atoms_like_it_with_itself": 2, "bond_lengths_ang": {"surface Ru": [2.44, 2.52, 2.52]}, "height_over_the_clean_face's_outermost_heavy_atom_ang": 0.8, "binding_energy_eV": {"r²SCAN": 198.43, "RPBE": 198.52, "PBEsol": 198.59}, "shifts": [{"from": "free GeCl4's Cl bonded to Ge", "eV": {"r²SCAN": -2.88, "RPBE": -2.87, "PBEsol": -2.61}, "initial-state_part_in_r²SCAN_eV": 0.34, "final-state_part_in_r²SCAN_eV": -3.22}], "in_r²SCAN": {"bader_charge_without_and_with_the_hole_e": [-0.41, 0.01], "species'_gain_of_bader_electrons_with_the_hole": 0.64, "correction_for_the_hole's_images_already_included_eV": -0.01}}, {"line": "Cl 2p3/2", "atom": "Cl3", "which_is": "Cl in Cl2Ge, bonded to Ge, and to Ru of the surface", "atoms_like_it_with_itself": 1, "bond_lengths_ang": {"Ge": [2.42], "surface Ru": [2.48]}, "height_over_the_clean_face's_outermost_heavy_atom_ang": 1.3, "binding_energy_eV": {"r²SCAN": 198.17, "RPBE": 198.22, "PBEsol": 198.25}, "shifts": [{"from": "free GeCl4's Cl bonded to Ge", "eV": {"r²SCAN": -3.14, "RPBE": -3.16, "PBEsol": -2.95}, "initial-state_part_in_r²SCAN_eV": -0.25, "final-state_part_in_r²SCAN_eV": -2.89}], "in_r²SCAN": {"bader_charge_without_and_with_the_hole_e": [-0.51, 0.01], "species'_gain_of_bader_electrons_with_the_hole": 0.65, "correction_for_the_hole's_images_already_included_eV": -0.02}}, {"line": "Cl 2p3/2", "atom": "Cl4", "which_is": "Cl in Cl2Ge, bonded to Ge", "atoms_like_it_with_itself": 1, "bond_lengths_ang": {"Ge": [2.14]}, "height_over_the_clean_face's_outermost_heavy_atom_ang": 3.0, "binding_energy_eV": {"r²SCAN": 198.47, "RPBE": 198.52, "PBEsol": 198.51}, "shifts": [{"from": "free GeCl4's Cl bonded to Ge", "eV": {"r²SCAN": -2.84, "RPBE": -2.87, "PBEsol": -2.7}, "initial-state_part_in_r²SCAN_eV": -0.58, "final-state_part_in_r²SCAN_eV": -2.26}], "in_r²SCAN": {"bader_charge_without_and_with_the_hole_e": [-0.5, 0.07], "species'_gain_of_bader_electrons_with_the_hole": 0.73, "correction_for_the_hole's_images_already_included_eV": -0.11}}, {"line": "Ru 3d5/2", "atom": "Ru5", "which_is": "surface Ru bonded to 9 Ru, and to Ge of the species", "atoms_like_it_with_itself": 1, "bond_lengths_ang": {"Ru": "2.54 to 2.81", "species Ge": [2.39]}, "height_over_the_clean_face's_outermost_heavy_atom_ang": -1.2, "binding_energy_eV": {"r²SCAN": 279.76, "RPBE": 279.76, "PBEsol": 279.76}, "shifts": [{"from": "the substrate's own line", "eV": {"r²SCAN": -0.23, "RPBE": -0.23, "PBEsol": -0.23}, "initial-state_part_in_r²SCAN_eV": -0.3, "final-state_part_in_r²SCAN_eV": 0.07}], "in_r²SCAN": {"bader_charge_without_and_with_the_hole_e": [-0.1, -0.41], "correction_for_the_hole's_images_already_included_eV": 0.0}}, {"line": "O 1s", "atom": "O6", "which_is": "surface O bonded to 2 Ru, and to Ge of the species", "atoms_like_it_with_itself": 1, "bond_lengths_ang": {"Ru": [2.12, 2.21], "species Ge": [1.84]}, "height_over_the_clean_face's_outermost_heavy_atom_ang": 0.5, "binding_energy_eV": {"r²SCAN": 529.76, "RPBE": 529.83, "PBEsol": 530.04}, "in_r²SCAN": {"bader_charge_without_and_with_the_hole_e": [-1.06, -0.75], "correction_for_the_hole's_images_already_included_eV": -0.01}}, {"line": "Ru 3d5/2", "atom": "Ru7", "which_is": "surface Ru bonded to O and 9 Ru, and to Cl of the species", "atoms_like_it_with_itself": 4, "bond_lengths_ang": {"O": [2.03], "Ru": "2.60 to 2.83", "species Cl": [2.47]}, "height_over_the_clean_face's_outermost_heavy_atom_ang": -1.1, "binding_energy_eV": {"r²SCAN": 280.12, "RPBE": 280.1, "PBEsol": 280.12}, "shifts": [{"from": "the substrate's own line", "eV": {"r²SCAN": 0.12, "RPBE": 0.11, "PBEsol": 0.12}, "initial-state_part_in_r²SCAN_eV": 0.2, "final-state_part_in_r²SCAN_eV": -0.08}], "in_r²SCAN": {"bader_charge_without_and_with_the_hole_e": [0.34, 0.02], "range_of_the_like_atoms'_initial-state_shifts_from_this_one_eV": [-0.01, 0.09], "correction_for_the_hole's_images_already_included_eV": 0.0}}, {"line": "Ru 3d5/2", "atom": "Ru8", "which_is": "surface Ru bonded to 9 Ru, and to Cl of the species", "atoms_like_it_with_itself": 3, "bond_lengths_ang": {"Ru": "2.57 to 2.72", "species Cl": [2.44]}, "height_over_the_clean_face's_outermost_heavy_atom_ang": -1.2, "binding_energy_eV": {"r²SCAN": 279.68, "RPBE": 279.7, "PBEsol": 279.72}, "shifts": [{"from": "the substrate's own line", "eV": {"r²SCAN": -0.32, "RPBE": -0.29, "PBEsol": -0.27}, "initial-state_part_in_r²SCAN_eV": -0.23, "final-state_part_in_r²SCAN_eV": -0.09}], "in_r²SCAN": {"bader_charge_without_and_with_the_hole_e": [0.12, -0.17], "range_of_the_like_atoms'_initial-state_shifts_from_this_one_eV": [-0.15, 0.0], "correction_for_the_hole's_images_already_included_eV": 0.0}}], "agreement_of_the_functionals": {"shifts_whose_sign_they_agree_on": 7, "shifts_whose_sign_they_disagree_on": 0, "their_mean_span": "0.14 eV, or 7% of the shifts' mean size"}, "clean_face's_top_atoms'_binding_energies_in_r²SCAN_eV": ["O bonded to 3 Ru, 0.0 Å deep: 530.12", "Ru bonded to O and 9 Ru, 1.1 Å deep: 280.10", "Ru bonded to 9 Ru, 1.2 Å deep: 279.49", "Ru bonded to 12 Ru, 3.2 Å deep: 280.20"], "structure": {"about": "In Å, with z along the outward normal. The atoms with lines are numbered, and the rest of the species and the slab's nearest atoms follow.", "cell_ang": [[10.788, 0.0, 0.0], [-5.394, 9.343, 0.0], [0.0, 0.0, 21.0]], "atoms": ["Ge1 0.00 0.00 0.00", "Cl2 -0.74 -4.25 -0.15", "Cl3 1.58 1.80 0.31", "Cl4 -0.28 -0.70 2.00", "Ru5 0.67 -0.60 -2.22", "O6 -1.56 0.85 -0.47", "Ru7 3.28 -0.58 -2.08", "Ru8 -0.73 -2.87 -2.16", "Cl 3.40 -2.13 -0.17", "O 4.75 0.30 -1.00", "Ru -0.78 1.81 -2.18", "Ru -2.09 -0.52 -2.12", "Ru 1.92 1.77 -2.15", "Ru 4.67 -2.88 -2.17", "Ru 1.99 -2.83 -2.11", "Ru -2.03 -5.25 -2.07", "Ru 0.54 -5.27 -2.07", "Ru 0.64 -2.14 -4.23", "Ru 2.00 0.22 -4.22", "Ru -2.09 -2.10 -4.20", "Ru -0.72 0.21 -4.25", "Ru -0.73 -4.47 -4.20", "Ru 3.30 -2.09 -4.21", "Ru 4.67 0.23 -4.24", "Ru -3.40 1.77 -2.22", "Ru -3.44 -2.77 -2.12", "Ru 4.67 1.87 -2.14", "Ru 6.11 -0.59 -2.12", "O 2.04 -4.54 -1.03", "O 1.85 4.94 -1.01", "Ru 0.51 4.07 -2.14"]}, "run_times": ["the ground state of a slab in VASP, in PBEsol and then RPBE and then r²SCAN (73 atoms): 2,295 s on 16 vCPUs (AMD EPYC).", "a core hole of a slab in VASP, in PBEsol and then RPBE and then r²SCAN, 8 runs (73 atoms): 1,401 to 1,954 s each on 16 vCPUs (AMD EPYC, Intel Xeon)."]}